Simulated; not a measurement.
{"formula": "TlMnF4", "space_group": "C2/c", "property": "magnetocrystalline anisotropy and orbital moments", "method": {"name": "r²SCAN with spin–orbit coupling, in the projected form, by second variation, without the spins' canting", "program": "dft", "known_error": "Our tests hardly cover such a crystal, and so don't give its error. r²SCAN has no unique form for spins that can tilt. On 60 random magnets with small cells, in the DFT code but with older PAW data and coarser k-meshes, the spin–orbit part in its multicollinear form, which we trust less, differed from the projected form's by a median of 21%, and had the other sign for 6."}, "notes": ["These values belong to the calculated collinear order, which may well not be the real one, and another order would have others.", "The anisotropy field is 2K/M, the magnetic hardness is √(K/μ₀M²), and the bound on the energy product is for a coercivity as large as that field.", "With so heavy an element, second variation can be a third off a self-consistent result.", "The anisotropy is for 0 K, and includes the dipolar energy. We haven't tested the orbital moments against measurements.", "An element's sites are numbered as they come in the structure.", "The remaining notes are on the crystal's structure and ground state.", "In our tests on five chlorides and bromides, the gap in r²SCAN with a U was up to 1.5 eV too narrow. We have tested no fluoride, whose gap may be several eV too narrow.", "r²SCAN+U can choose the wrong magnetic order, or give one to a crystal that really has none."], "caution": "Some of these results are doubtful; see the notes after them.", "values": {"anisotropy_constant_MJ_per_m3": 0.29, "anisotropy_energy_meV_per_magnetic_atom": 0.16, "easy_axis": "b", "hard_axis": "[0.71 0 1]", "direction_is_clear_of_the_known_error": null, "anisotropy_field_T": 1.4, "magnetic_hardness_parameter": 1.17, "bound_on_the_energy_product_kJ_per_m3": 53, "spin_magnetisation_T": 0.51, "orbital_moments_μB": {"spins along b": {"Mn": -0.017}, "spins along [−0.10 0 1]": {"Mn": -0.013}}}, "structure": {"cell": {"a": 13.368, "b": 5.402, "c": 5.414, "beta": 111.93}, "sites": [["Tl", "4e", 0, 0.229, 0.25], ["Mn", "4c", 0.25, 0.25, 0], ["F", "8f", 0.1098, 0.3537, 0.9089], ["F", "8f", 0.2082, 0.0686, 0.6826]], "relaxed_in": "r²SCAN+U (U = 1.7 eV on Mn)", "starting_structure": "a calculated one from the Materials Project"}, "ground_state": {"method": "r²SCAN+U", "program": "dft", "energy_above_hull_meV_per_atom": 0, "magnetic_order": "ferromagnetic", "kind_of_order_is_decided_in_this_method": false}, "notes_on_the_results": {"notes": ["These values may be far off, even in sign, since it is an insulator whose Mn has 4 of one spin's d orbitals, and none of the other's, over 80% full.", "Spin–orbit coupling is added to the collinear state by second variation. In r²SCAN the spin moments within atomic spheres are Mn 3.26, F2 0.05 μB. This calculation leaves out the U, so its moments and gap differ from the ground state's. Without spin–orbit coupling, and on a rough k-mesh, the gap is about 1.6 eV.", "The easiest direction comes out as b. Spins along [−0.10 0 1] cost 0.164 meV per magnetic atom more, and along [0.71 0 1], the hardest, 0.478. The barrier between the first two is K = 0.290 MJ/m³. In our tests on insulators semilocal functionals have missed by as much as this K, so which direction is easiest is in some doubt.", "In meV per magnetic atom, the energy along [−0.10 0 1] less that along b is made of +0.164 from spin–orbit coupling in second variation and +0.000 from the dipolar fields between the atoms (without a sample's shape). Half the change in each element's spin–orbit energy is Tl +0.003, Mn +0.172, F −0.009. That splits what two elements cause together equally between them, and would add up to the first part if second order were exact.", "Orbital moments are means over a site's atoms, projected on orthogonalised (Löwdin) atomic orbitals, in second variation, and positive where parallel to the atom's spin.", "The dipolar part is summed over the spin density of the run without spin–orbit coupling. It leaves out each atom's field on itself, taking an atom to be all the points that lie nearest to it. With touching spheres as the atoms, it would be +0.006 meV per magnetic atom, in place of +0.000.", "In its projected form, r²SCAN sees the spin density only along the direction that is being tested, so a tilt of the spins away from that direction has no exchange field. Symmetry lets the spins cant when they lie along some of these directions. The projected form leaves out the energy of that canting, which can exceed the whole anisotropy, and reverse its sign. Second variation in the multicollinear form, which includes canting but can also give an ion a false anisotropy, above all one of spin ½, would make the whole energy along [−0.10 0 1] less that along b +0.193 meV per magnetic atom, in place of +0.164.", "The finest k-mesh has 480 points, with a smearing of 0.05 eV. The directions are compared by their free energies at that smearing. The PAW data and the cutoff, of 627 eV, are the defaults of the DFT code.", "The remaining notes are on the crystal's structure and ground state.", "The magnetic order is undecided, since the lowest states are too close to rank with confidence.", "The gap depends on the order: in r²SCAN+U and on the same k-points, another state, with opposed spins and no net moment, has a gap that is 0.13 eV wider."]}, "run_times": {"this_property": ["r²SCAN single point (12 atoms, 60 k-points, spin-polarised): 16 s on 4 vCPUs (Intel Xeon).", "NumPy and SciPy, dipolar sum over the spin density: 9 s on 4 vCPUs (Intel Xeon).", "r²SCAN single point with force-theorem magnetic anisotropy, continued from the converged state, 2 runs (12 atoms, 60 k-points, 480-point k-mesh for the non-self-consistent bands, spin-polarised): 2.3 to 3.1 min each on 4 vCPUs (Intel Xeon).", "Together these used 23 vCPU-minutes."]}}